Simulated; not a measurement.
{"material": "amorphous Hf₆₃La₃₂Ta₅ oxide", "family": "amorphous high-κ oxides", "design": {"base": "Hf", "second": "Ta", "second_percent": 5, "third": "La", "third_percent": 32, "fourth": null, "fourth_percent": 0, "nitrogen": 0}, "nominal_atomic_percent": {"Hf": 21.99, "La": 11.17, "O": 65.1, "Ta": 1.75}, "method": "One cell of this glass, which learned potentials quenched from the melt and DFT then relaxed. One cell's values scatter about the glass's. Springs kept the hot anions from pairing. So fast a quench leaves more disorder than a real glass has, and the composition may really crystallise or unmix. VASP then calculated the cells in r²SCAN+rVV10 at one k-point, without spin. A cell counts as relaxed if no force is over 0.15 eV/Å. A learned potential proposes how the ions follow a strain or a field, and directions in which it slides are pinned. That can leave one cell's modulus a fifth too high. The moduli are Voigt's averages, an upper bound. Neighbours are counted within 1.32 times the cation's usual distance to its three nearest anions, and their means are over the cations. The mean bond length averages each kind of bond's median. The formation energy is from the elements' crystals and molecules, whose runs had their own cutoff and k-meshes, with no correction. The electrons' responses are plain r²SCAN's. The spectrum is of independent electrons on a finer mesh, with the empty bands raised by HSE06's shift. Tauc's line is fitted where α is 30,000 to 200,000 per cm, and no gap is given where it ends well below the cells' lowest transitions. The index is at 633 nm, from ε∞ in a finite field, with that spectrum's dispersion.", "check_against_measurements": {"summary": "Against measurements on dense films and bulk glasses of oxides and oxynitrides, this method's mean error, and its root-mean-square error in a change, were: density 1% low and 5% (45 cases); Young's modulus 18% low and 21% (29 cases); index 1% high and 3% (34 cases); dielectric constant κ 3% low and 37% (76 cases); Tauc gap 13% low and 23% (31 cases, and 1 with no value). Over amorphous materials of all sorts, they were 1% high and 2% for 50 bond lengths, and 1% high and 13% for 53 coordination numbers. No formation energy or thermal conductivity was compared.", "properties": {"density": {"bar": "met", "least_change_taken_as_resolved": "12%"}, "Young's modulus": {"bar": "missed, with an error in a change of 21% (23% among films), against a bar of 11% and 64% for predicting no change", "least_change_taken_as_resolved": "26%"}, "refractive index": {"bar": "missed, with an error in a change of 4.1% among films, against a bar of 3.5% and 19% for predicting no change", "least_change_taken_as_resolved": "7%"}, "dielectric constant κ": {"bar": "missed, with an error in a change of 37% (45% among films), against a bar of 15% and 90% for predicting no change", "least_change_taken_as_resolved": "57%"}, "Tauc gap": {"bar": "missed, with an error in a change of 23%, against a bar of 9% and 39% for predicting no change", "least_change_taken_as_resolved": "26%"}, "mean bond length": {"bar": "missed, with an error in a change of 2.7% among films, against a bar of 2% and 22% for predicting no change", "least_change_taken_as_resolved": "4%"}, "mean coordination number": {"bar": "missed, with an error in a change of 13% (15% among films), against a bar of 10% and 69% for predicting no change", "least_change_taken_as_resolved": "17%"}}}, "known_limit": "In the comparison with measurements, five of nine films with much La or Zr had a calculated κ of 1.6 to 1.8 times the measured one, though two of LaLuO₃ had a third too little. So a rise in κ that comes from adding either may not be real.", "atoms_in_the_cell": {"Hf": 22, "La": 10, "O": 64, "Ta": 2}, "density_g_per_cm3": 8.203, "youngs_modulus_gpa": 117.908, "mean_coordination": 6.382, "mean_bond_length_angstrom": 2.219, "formation_energy_ev_per_atom": -3.713, "static_dielectric_constant": 18.87, "refractive_index": 2.058, "tauc_gap_ev": 5.385, "bulk_modulus_gpa": 111.815, "shear_modulus_gpa": 44.519, "electronic_dielectric_constant": 4.115, "hse06_gap_between_levels_at_gamma_ev": 5.232, "failures": [], "structure_from_the_learned_potential": {"cubic_cell_side_angstrom": 11.097, "positions_angstrom": {"Hf": [[8.914, 9.415, 3.829], [0.744, 3.618, 7.045], [7.809, 1.234, 2.847], [9.713, 7.079, 1.54], [6.271, 8.101, 1.464], [5.548, 11.07, 4.841], [10.8, 0.664, 1.115], [4.904, 2.024, 1.796], [1.906, 7.98, 0.97], [9.771, 5.637, 4.82], [7.939, 10.432, 7.168], [4.72, 8.36, 6.755], [10.504, 8.686, 9.502], [0.669, 8.174, 4.375], [2.62, 10.389, 2.996], [9.473, 5.066, 9.419], [2.54, 2.464, 10.163], [9.236, 3.707, 1.364], [4.769, 5.249, 0.315], [7.267, 7.768, 9.652], [4.217, 7.586, 3.744], [3.716, 2.682, 4.751]], "La": [[2.024, 10.549, 6.901], [2.124, 6.068, 9.255], [5.746, 5.267, 7.636], [7.221, 1.764, 10.316], [8.366, 2.813, 6.478], [6.351, 4.698, 3.863], [10.833, 1.022, 8.948], [3.958, 10.344, 10.195], [1.709, 4.452, 2.435], [11.07, 1.491, 4.34]], "O": [[6.404, 0.85, 1.281], [9.036, 7.971, 10.942], [4.275, 3.604, 3.009], [6.44, 6.549, 0.119], [8.797, 1.957, 4.438], [7.808, 5.893, 8.864], [2.183, 7.918, 5.767], [2.622, 3.983, 6.109], [5.604, 0.531, 8.837], [9.14, 10.286, 5.654], [10.679, 6.663, 9.104], [5.289, 3.552, 5.892], [5.62, 3.432, 0.487], [4.097, 9.51, 4.896], [10.012, 3.663, 8.043], [3.714, 1.335, 0.347], [1.894, 2.749, 4.019], [6.009, 1.786, 3.808], [6.694, 0.968, 6.332], [1.427, 3.769, 8.973], [2.293, 8.238, 3.059], [10.861, 3.027, 2.261], [1.192, 10.179, 4.601], [10.625, 8.612, 2.661], [5.387, 6.439, 2.462], [2.587, 9.887, 1.038], [10.527, 10.435, 10.756], [8.968, 1.584, 1.051], [4.82, 9.033, 2.422], [6.238, 9.641, 6.337], [6.629, 3.044, 8.205], [9.669, 5.419, 0.348], [7.999, 8.053, 2.498], [7.133, 10.463, 3.704], [8.784, 3.397, 10.435], [0.731, 6.097, 4.43], [2.275, 0.651, 9.105], [5.909, 7.645, 8.189], [3.214, 5.803, 4.084], [0.071, 9.91, 8.061], [3.587, 9.367, 8.046], [0.921, 5.696, 7.046], [9.805, 7.731, 4.947], [3.946, 2.733, 8.596], [0.613, 6.531, 1.453], [9.272, 5.505, 2.908], [7.591, 3.354, 2.397], [1.317, 8.265, 10.187], [10.546, 3.871, 5.434], [7.986, 5.072, 5.576], [8.598, 0.892, 8.266], [9.571, 11.037, 2.847], [8.496, 9.021, 8.555], [2.876, 4.136, 0.361], [4.46, 5.362, 9.531], [3.59, 6.424, 7.249], [1.16, 0.505, 2.444], [6.205, 9.119, 10.813], [0.649, 1.601, 6.736], [4.054, 1.085, 6.108], [3.874, 0.779, 3.438], [5.344, 7.004, 5.292], [0.689, 1.893, 10.961], [3.384, 6.863, 0.477]], "Ta": [[5.23, 1.875, 7.58], [2.367, 5.946, 5.832]]}}, "structure_relaxed_by_dft": {"cubic_cell_side_angstrom": 11.07, "positions_angstrom": {"Hf": [[8.898, 9.389, 3.825], [0.743, 3.612, 7.022], [7.789, 1.205, 2.824], [9.665, 7.046, 1.548], [6.243, 8.106, 1.471], [5.542, 11.045, 4.828], [10.788, 0.654, 1.127], [4.908, 2.025, 1.775], [1.887, 7.951, 0.968], [9.742, 5.629, 4.83], [7.917, 10.4, 7.157], [4.701, 8.344, 6.738], [10.486, 8.676, 9.478], [0.668, 8.167, 4.383], [2.641, 10.353, 2.995], [9.468, 5.046, 9.401], [2.536, 2.466, 10.146], [9.205, 3.678, 1.358], [4.783, 5.246, 0.314], [7.257, 7.754, 9.638], [4.186, 7.563, 3.74], [3.722, 2.671, 4.722]], "La": [[2.016, 10.529, 6.892], [2.14, 6.047, 9.241], [5.779, 5.287, 7.588], [7.2, 1.759, 10.286], [8.351, 2.788, 6.454], [6.357, 4.687, 3.847], [10.803, 1.053, 8.942], [3.921, 10.312, 10.17], [1.701, 4.435, 2.424], [11.044, 1.476, 4.335]], "O": [[6.384, 0.82, 1.268], [9.028, 7.966, 10.924], [4.279, 3.606, 2.982], [6.45, 6.541, 0.147], [8.765, 1.996, 4.379], [7.796, 5.88, 8.868], [2.23, 7.897, 5.735], [2.616, 3.962, 6.092], [5.569, 0.556, 8.821], [9.114, 10.294, 5.636], [10.67, 6.637, 9.099], [5.278, 3.534, 5.877], [5.596, 3.402, 0.421], [4.082, 9.499, 4.885], [9.976, 3.661, 7.999], [3.691, 1.329, 0.354], [1.893, 2.747, 4.01], [5.995, 1.777, 3.802], [6.673, 0.962, 6.323], [1.384, 3.752, 8.962], [2.274, 8.208, 3.052], [10.831, 3.002, 2.253], [1.193, 10.158, 4.601], [10.608, 8.578, 2.665], [5.374, 6.439, 2.464], [2.575, 9.85, 1.036], [10.52, 10.401, 10.735], [8.947, 1.56, 1.053], [4.779, 9.033, 2.427], [6.227, 9.614, 6.311], [6.619, 3.061, 8.184], [9.609, 5.4, 0.356], [7.978, 8.041, 2.497], [7.112, 10.423, 3.684], [8.842, 3.338, 10.397], [0.727, 6.089, 4.435], [2.26, 0.665, 9.073], [5.915, 7.654, 8.162], [3.2, 5.769, 4.052], [0.067, 9.896, 8.037], [3.567, 9.322, 8.046], [0.914, 5.684, 7.026], [9.774, 7.72, 4.951], [3.912, 2.76, 8.573], [0.588, 6.503, 1.45], [9.205, 5.48, 2.931], [7.513, 3.333, 2.335], [1.338, 8.239, 10.149], [10.526, 3.857, 5.408], [7.957, 5.063, 5.601], [8.562, 0.885, 8.264], [9.557, 11.007, 2.843], [8.489, 8.989, 8.532], [2.869, 4.142, 0.337], [4.495, 5.385, 9.507], [3.594, 6.398, 7.235], [1.174, 0.492, 2.446], [6.169, 9.096, 10.783], [0.632, 1.595, 6.722], [4.035, 1.086, 6.092], [3.873, 0.79, 3.421], [5.321, 6.971, 5.284], [0.694, 1.891, 10.943], [3.379, 6.832, 0.502]], "Ta": [[5.202, 1.906, 7.555], [2.371, 5.916, 5.812]]}}, "run_times": ["melt and quench on the learned potential PET-MAD-S 1.6 (with VASP's single points, to correct its pressure), 6 runs (97 to 103 atoms): 9,185 to 15,429 s each on 4 vCPUs (AMD EPYC).", "r²SCAN+rVV10 relaxation in VASP, 6 runs (97 to 103 atoms): 393 to 2,112 s each on 16 vCPUs (AMD EPYC, Intel Xeon).", "r²SCAN response to a field in VASP, 4 runs (97 to 103 atoms): 3,181 to 3,769 s each on 16 vCPUs (AMD EPYC).", "r²SCAN+rVV10 force constants in VASP, 4 runs (97 to 103 atoms): 990 to 1,818 s each on 16 vCPUs (AMD EPYC, Intel Xeon).", "r²SCAN+rVV10 elastic constants in VASP, 6 runs (97 to 103 atoms): 1,315 to 5,010 s each on 16 vCPUs (AMD EPYC, Intel Xeon).", "HSE06 levels in VASP, 4 runs (97 to 103 atoms): 567 to 866 s each on 16 vCPUs (AMD EPYC).", "r²SCAN optical spectrum in VASP, 4 runs (97 to 103 atoms): 940 to 1,742 s each on 16 vCPUs (AMD EPYC, Intel Xeon)."]}